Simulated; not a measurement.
{"formula": "HfZr3O8", "space_group": "P1", "property": "band gap", "method": {"name": "HSE06, without phonons or spin–orbit coupling, but for the values that name the coupling", "program": "dft"}, "notes": ["HSE06's band edges were sought on its k-mesh, at points where the ground state's bands lie at or near their edges, and where its own levels pointed to a narrower gap. So a place that symmetry doesn't fix is usually taken from those bands, and is only rough.", "The change that spin–orbit coupling makes to the gap is from HSE06 made self-consistent with it.", "Coordinates of k are in the reciprocal axes of the conventional cell."], "structure": {"cell": {"a": 5.062, "b": 5.088, "c": 5.276, "alpha": 89.92, "beta": 89.98, "gamma": 89.85}, "sites": [["Hf", "1a", 0, 0, 0], ["Zr", "1a", 0.0015, 0.4996, 0.5627], ["Zr", "1a", 0.534, 0.9992, 0.501], ["Zr", "1a", 0.5339, 0.4999, 0.0624], ["O", "1a", 0.1996, 0.8585, 0.6688], ["O", "1a", 0.2, 0.3551, 0.8999], ["O", "1a", 0.3337, 0.8597, 0.1672], ["O", "1a", 0.3392, 0.361, 0.4006], ["O", "1a", 0.732, 0.7508, 0.8025], ["O", "1a", 0.7329, 0.2495, 0.7626], ["O", "1a", 0.8059, 0.7519, 0.3005], ["O", "1a", 0.807, 0.2502, 0.261]], "relaxed_in": "r²SCAN", "starting_structure": "an ordered model of a disordered alloy, made by putting other elements into a structure from the Materials Project or the Crystallography Open Database and relaxing it with the learned potential PET-OMat"}, "values": {"band_gap_eV": 5.54, "gap_type": "indirect", "valence_top_at": "Γ", "conduction_bottom_at": "near k = (−0.44, 0.39, 0.27)", "least_direct_gap_eV": 5.74, "least_direct_gap_at": "near k = (0.5, 0.01, 0.07)", "band_gap_with_spin_orbit_eV": 5.53, "least_direct_gap_with_spin_orbit_eV": 5.73}, "ground_state": {"method": "r²SCAN", "program": "dft", "energy_above_hull_meV_per_atom": 18, "band_gap_eV": 4.43, "band_gap_with_spin_orbit_eV": 4.42, "magnetic_order": "none"}, "notes_on_the_results": {"on_the_method": {"known_error": "In our tests on crystals other than halides to which it gave 4 to 6 eV, HSE06 missed 14 measured band gaps by 0.4 eV on average, nearly always too narrow, and 28 edges of absorption by as much, either way."}}, "run_times": {"this_property": ["HSE06 single point with band energies, 2 runs (12 atoms, 36 k-points): 11 s (bands at 2 k-points) and 25 s (bands at 8 k-points) on 16 vCPUs (AMD EPYC).", "HSE06+SOC single point with band energies (12 atoms, 36 k-points, bands at 2 k-points): 92 s on 16 vCPUs (AMD EPYC).", "Together these used 34 vCPU-minutes."]}}